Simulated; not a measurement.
{"formula": "Y2Rh2Sn3", "space_group": "C2/m", "property": "relaxed structure and formation energy", "method": {"name": "r²SCAN", "program": "dft", "known_error": "On alloys and other crystals with few anions or none in our tests, it missed measured formation enthalpies by 0.05 eV per atom and volumes by 1.5% on average. Its competing phases and elements may have used any of our builds. Put on one zero, their energies agreed within 0.13 meV per atom in nine of ten, but about one magnetic run in fifty ended in another state."}, "notes": ["A learned potential took the relaxation's first steps, and DFT finished it. No distortion of lower symmetry was looked for, except any that an order of spins or orbitals brings, so the crystal may be unstable against one.", "The values with spin–orbit coupling rest on a further run, with no atom moved. All the others leave it out.", "The hull is built from a list of measured and predicted phases of these elements, in the same method. Most of those were relaxed by a learned potential and then loosely by DFT, which in a few left the potential's cell as it was.", "In our tests the cohesive energies of 22 transition metals missed by 0.4 eV per atom on average, and a compound carries its elements' errors in proportion.", "The states at the Fermi level are averaged over about 0.1 eV.", "A label such as Sn1 counts that element's sites, in the structure's order.", "The formation energy is relative to hcp Y (ferromagnetic in r²SCAN, unlike the real metal; the moments lower that metal by about 40 meV per Y atom), fcc Rh and grey Sn.", "Our list of phases has no other structure of this formula, so none was compared.", "r²SCAN puts grey tin, the reference for Sn, about 0.1 eV per atom too far below white tin, the metal (against the real difference in Mehl et al., arXiv:2010.07168). So a metal's formation energy can be about 0.1 eV too high for each Sn atom, as our fit to measured intermetallics also finds, with a wide scatter. That changes its energy above the hull only where elemental Sn is a competing phase."], "values": {"formation_energy_eV_per_atom": -0.775, "energy_above_hull_meV_per_atom": 73, "cohesive_energy_eV_per_atom": 4.9, "band_gap_eV": 0.0, "states_at_fermi_level_per_eV_per_atom": 0.56, "unenhanced_sommerfeld_coefficient_mJ_per_K2_per_mol_of_atoms": 1.33, "density_g_per_cm3": 8.11, "volume_Å3_per_atom": 21.63, "magnetic_order": "none", "formation_energy_with_spin_orbit_eV_per_atom": -0.773, "band_gap_with_spin_orbit_eV": 0.0, "states_at_fermi_level_with_spin_orbit_per_eV_per_atom": 0.57, "dimensions_of_bonding": 3, "is_polar": false, "nearest_neighbours_Å": {"Rh–Sn": 2.68, "Y–Rh": 3.04}, "neighbours": {"Y": "4 Rh (1 at 3.04, 1 at 3.09 and 2 at 3.11 Å), 8 Sn at 3.24 to 3.51 Å and 2 Y at 3.58 Å", "Rh": "5 Sn (1 at 2.68, 2 at 2.72 and 2 at 2.81 Å) and 4 Y (1 at 3.04, 1 at 3.09 and 2 at 3.11 Å)", "Sn1": "4 Rh at 2.72 Å, 2 Sn at 3.00 Å and 6 Y (4 at 3.36 and 2 at 3.37 Å)", "Sn2": "3 Rh (1 at 2.68 and 2 at 2.81 Å), 4 Sn (1 at 3.00, 1 at 3.01 and 2 at 3.25 Å) and 5 Y (2 at 3.24, 2 at 3.48 and 1 at 3.51 Å)"}, "shortest_distances_of_other_pairs_Å": {"Rh–Rh": 3.3}, "lowest_mixture_of_other_formulas": [{"formula": "Y2Rh3Sn5", "space_group": "Cmc2_1", "share_of_atoms": 0.476, "formation_energy_eV_per_atom": -0.755, "structure_is_from": "the Materials Project"}, {"formula": "YRhSn", "space_group": "P-62m", "share_of_atoms": 0.429, "formation_energy_eV_per_atom": -0.951, "structure_is_from": "the Materials Project"}, {"formula": "YSn", "space_group": "Cmcm", "share_of_atoms": 0.095, "formation_energy_eV_per_atom": -0.853, "structure_is_by_analogy": true}], "energy_above_that_mixture_meV_per_atom": 73}, "structure": {"cell": {"a": 10.556, "b": 4.312, "c": 7.28, "beta": 113.96}, "sites": [["Y", "4i", 0.3496, 0, 0.2042], ["Rh", "4i", 0.3601, 0, 0.7868], ["Sn", "2a", 0, 0, 0], ["Sn", "4i", 0.1256, 0, 0.4514]], "relaxed_in": "r²SCAN", "before_relaxation": {"source": "a calculated one from the Alexandria database", "space_group": "C2/m", "cell": {"a": 10.595, "b": 4.338, "c": 7.331, "beta": 113.87}, "sites": [["Y", "4i", 0.3491, 0, 0.2039], ["Rh", "4i", 0.3601, 0, 0.7886], ["Sn", "2a", 0, 0, 0], ["Sn", "4i", 0.1251, 0, 0.4517]]}}, "notes_on_the_results": {"notes": ["No lower state came from starting with parallel or opposed spins."]}, "run_times": {"relaxation_and_ground_state": ["The learned potential PET-MAD, first guess at the structure, which DFT may not use (7 atoms): 9 s on 4 vCPUs (Intel Xeon).", "r²SCAN single point, 8 runs (7 atoms): from 8 s (240 k-points, light settings) to 24 s (240 k-points, spin-polarised, light settings) on 4 vCPUs (AMD EPYC), summing to 1.9 min.", "r²SCAN single point, 5 runs: from 10 s (7 atoms, 672 k-points) to 22 s (14 atoms, 120 k-points, spin-polarised, light settings) on 16 vCPUs (AMD EPYC), summing to 72 s.", "r²SCAN relaxation (7 atoms, 240 k-points, 7 steps): 11 s on 16 vCPUs (AMD EPYC).", "r²SCAN single point with band energies (7 atoms, 288 k-points, bands at 424 k-points): 10 s on 16 vCPUs (AMD EPYC).", "r²SCAN single point with density of states (7 atoms, 135 k-points, 1,080-point k-mesh for the density of states): 7 s on 16 vCPUs (AMD EPYC).", "r²SCAN+SOC single point with density of states (7 atoms, 135 k-points, 1,080-point k-mesh for the density of states): 31 s on 16 vCPUs (AMD EPYC).", "Together these used 43 vCPU-minutes."]}}